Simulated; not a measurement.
{"formula": "SrGa2O4", "space_group": "P2_1", "property": "spin–orbit splittings at the band edges", "method": {"name": "r²SCAN with spin–orbit coupling", "program": "dft", "known_error": "In our tests on 11 semiconductors with no atom heavier than tellurium, r²SCAN's split-off energies were typically 5% under the measured ones (in Carrier and Wei, arXiv:cond-mat/0403409), while its gaps are usually too narrow, and its spin splittings have had only one test against measurement (Sakano et al., arXiv:1205.3005)."}, "notes": ["The bands, and so the gap, were made self-consistent with spin–orbit coupling, with no atom moved.", "The remaining notes are on the crystal's structure and ground state.", "The gap in r²SCAN is typically 20 to 30% too narrow, by our tests."], "caution": "The crystal's structure or ground state is in some doubt; see the notes after the results.", "structure": {"cell": {"a": 5.316, "b": 8.984, "c": 8.496, "beta": 93.77}, "sites": [["Sr", "2a", 0.1964, 0, 0.0361], ["Sr", "2a", 0.2459, 0.008, 0.49], ["Ga", "2a", 0.1927, 0.6756, 0.3242], ["Ga", "2a", 0.2239, 0.6726, 0.7159], ["Ga", "2a", 0.2694, 0.3449, 0.2024], ["Ga", "2a", 0.2942, 0.333, 0.8094], ["O", "2a", 0.0627, 0.7931, 0.852], ["O", "2a", 0.0894, 0.4841, 0.7298], ["O", "2a", 0.0961, 0.7361, 0.5201], ["O", "2a", 0.1165, 0.1568, 0.7898], ["O", "2a", 0.3419, 0.4925, 0.3469], ["O", "2a", 0.3694, 0.4075, 0.0103], ["O", "2a", 0.3944, 0.8293, 0.2699], ["O", "2a", 0.4293, 0.1685, 0.2643]], "relaxed_in": "r²SCAN", "starting_structure": "a guess, made by putting other elements into another crystal's structure, and relaxing or resizing it with learned potentials"}, "values": {"r²SCAN_gap_without_the_coupling_eV": 3.72, "r²SCAN_gap_with_the_coupling_eV": 3.72, "valence_top_at": "Γ", "conduction_bottom_at": "Γ", "valence_spin_splitting_meV": 0, "valence_spin_splitting_coefficient_α_eV_Å": "under 0.05", "conduction_spin_splitting_meV": 0, "conduction_spin_splitting_coefficient_α_eV_Å": "under 0.05"}, "measured": ["Measured on SrGa2O4 (phase not stated): optical gap 4.7 eV (optical absorption)."], "ground_state": {"method": "r²SCAN", "program": "dft", "energy_above_hull_meV_per_atom": 7, "magnetic_order": "none"}, "notes_on_the_results": {"notes": ["Without the coupling, neither edge is a threefold level that lies clear of the other bands, so no split-off energy is given.", "Spins at the valence edge: the band's two branches lie within 1 meV of each other. Near Γ they have no splitting that is linear in k, or one with a coefficient under 0.05 eV Å. The fit gives about 0.012, which is too small to be resolved here.", "Spins at the conduction edge: the band's two branches lie within 1 meV of each other. Near Γ they have no splitting that is linear in k, or one with a coefficient under 0.05 eV Å.", "The remaining notes are on the crystal's structure and ground state.", "The crystal lies 7 meV per atom above another structure of this formula, one from the Materials Project in space group P2_1/c."]}, "run_times": {"this_property": ["r²SCAN+SOC single point with band energies (28 atoms, 24 k-points, with a search for the band edges over many further k-points): 2.4 min on 16 vCPUs (AMD EPYC)."]}}